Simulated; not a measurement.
{"formula": "NaVIO6", "space_group": "P312", "property": "orbital make-up of the electronic states", "method": {"name": "r²SCAN, with Löwdin's projections of the states", "program": "our DFT code", "known_error": "In our tests on 61 crystals, our DFT code and VASP agreed within 0.05 eV on a centre and 1 point on a share nine times in ten, but another choice of orbitals often changes a share by 10 to 60% of itself, and typically moves a centre by 0.1 eV, or by 0.3 for an early metal's d and 0.7 for a metal's p."}, "notes": ["Our DFT code projects the states on free atoms' orbitals, made orthogonal by Löwdin's method, and our own script averages over energy, so counts and shares are approximate.", "A shell's centre is the mean energy of the middle 80% of its filled states, over all its element's atoms, and its marks are the means around their 10% and 90% points. Its count includes its share of the bonds, so a formally empty shell has one too.", "What a shell has below the lowest energy that is counted, as in the 2s bands of N, O and F, is left out, so its count can be short.", "Energies are from the valence-band top, and states are counted down to −12 eV. A shell may have gaps between its marks, so its centre is a mean and needn't be a level. Weight in a distant band can pull a mark far out, and the centre too.", "The shares of the highest filled and the lowest empty state are means over any states that are degenerate with them. Those within 0.3 eV can differ, since a flatter band nearby can outweigh that state.", "The rest of the states lies in shells that aren't named, such as most elements' outer s, or in no orbital, as between the atoms. Most metals' empty p shells aren't projected on, so their neighbours' counts and shares take in part of that weight.", "These states are calculated without spin–orbit coupling, which would split I 5p.", "The remaining notes are on the crystal's structure and ground state.", "r²SCAN can choose the wrong magnetic order, or give one to a crystal that really has none."], "caution": "The crystal's structure or ground state is in some doubt; see the notes after the results.", "values": {"filled_shells": {"V 3d": {"electrons_per_atom": 2.9, "centre_eV": -3.7, "lower_mark_eV": -6.8, "upper_mark_eV": -0.2}, "I 5p": {"electrons_per_atom": 1.4, "centre_eV": -7.71, "lower_mark_eV": -7.9, "upper_mark_eV": -6.4}, "O 2p": {"electrons_per_atom": 4.8, "centre_eV": -3.95, "lower_mark_eV": -7.0, "upper_mark_eV": -2.4}}, "shares_within_0.3_eV_of_the_valence_band_top_percent": {"V 3d": 68, "O 2p": 26, "I 5p": 1, "the rest": 5}, "shares_within_0.3_eV_of_the_conduction_band_bottom_percent": {"V 3d": 69, "O 2p": 25, "I 5p": 1, "the rest": 5}, "shares_of_the_highest_filled_state_percent": {"V 3d": 69, "O 2p": 27, "I 5p": 1, "the rest": 3}, "shares_of_the_lowest_empty_state_percent": {"V 3d": 67, "O 2p": 23, "I 5p": 1, "the rest": 9}}, "structure": {"cell": {"a": 5.103, "c": 5.118}, "sites": [["Na", "1a", 0, 0, 0], ["V", "1d", "1/3", "2/3", 0.5], ["I", "1f", "2/3", "1/3", 0.5], ["O", "6l", 0.388, 0.0045, 0.7087]], "relaxed_in": "r²SCAN", "starting_structure": "a calculated one from the Alexandria database"}, "ground_state": {"method": "r²SCAN", "program": "our DFT code", "energy_above_hull_meV_per_atom": 98, "magnetic_order": "antiferromagnetic"}, "notes_on_the_results": {"notes": ["The remaining notes are on the crystal's structure and ground state.", "In its magnetic order, a distortion strains the crystal by up to 0.3% and shifts atoms by up to 0.01 Å, which is averaged out in the structure that is given.", "Without a U, the gap in r²SCAN of a compound with moments on an open d shell can be several times too narrow."]}, "run_times": {"this_property": ["Our DFT code, r²SCAN single point with density of states (18 atoms, 175 k-points, 972-point k-mesh for the density of states, spin-polarised): 2.5 min on 16 vCPUs (Intel Xeon)."]}}